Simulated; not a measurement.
{"formula": "Ca4Sn3GeN8", "space_group": "R-3m", "property": "phonon spectrum", "method": {"name": "harmonic phonons by finite displacements in r²SCAN", "program": "The DFT code for the forces and phonopy 4.13 for the interpolation, with our own scripts for the force constants and sums", "known_error": "In our tests of r²SCAN on insulators without moments, the highest optical frequency at Γ, without any longitudinal shift, was typically 1.3% from the measured one (91 crystals) and the entropy at 298 K 1.2% (62), with nine in ten within about 6 and 4%, but one soft polar mode was 30% too low."}, "notes": ["The force constants are from frozen waves at 4 distinct wavevectors, on a superlattice that is at least 13 Å across.", "The LO–TO splitting is from Born charges and ε∞ found by perturbation theory with r²SCAN.", "The optical frequencies at Γ are without the shift of the longitudinal modes.", "The sums over the modes are given whether or not the crystal survives to each temperature, and leave out anharmonicity and thermal expansion.", "An instability between the calculated wavevectors could be missed, as could a weak one to a uniform strain.", "The Debye temperature is that of a Debye spectrum with the same mean frequency, and can lie far from the usual one, which rests on the sound waves.", "The dispersion's lines are in the reciprocal axes of the conventional cell, and run from Γ up to the wave that doubles the primitive cell. A point with * is interpolated, which is least sure for the lowest branches, and can make a real mode imaginary. At ζ = 0 the longitudinal modes have their shift for that direction.", "Wavevectors q are in the reciprocal axes of the conventional cell.", "The values leave out spin–orbit coupling.", "The remaining notes are on the crystal's structure and ground state.", "The gap in r²SCAN is typically 20 to 30% too narrow, by our tests."], "structure": {"cell": {"a": 6.531, "c": 16.426}, "sites": [["Ca", "3a", 0, 0, 0], ["Ca", "9e", 0.5, 0, 0], ["Sn", "9d", 0.5, 0, 0.5], ["Ge", "3b", 0, 0, 0.5], ["N", "6c", 0, 0, 0.2392], ["N", "18h", 0.1616, 0.8384, 0.5708]], "relaxed_in": "r²SCAN", "starting_structure": "a calculated one from the Alexandria database"}, "values": {"has_imaginary_modes": false, "highest_frequency_cm-1": 637, "optical_frequencies_at_gamma_cm-1": [104, 104, 113, 138, 150, 150, 160, 160, 175, 175, 184, 195, 195, 209, 255, 255, 259, 281, 281, 283, 318, 318, 345, 352, 352, 358, 421, 425, 425, 428, 430, 430, 433, 433, 451, 461, 461, 483, 518, 547, 560, 560, 605, 605, 605], "highest_longitudinal_frequency_at_gamma_cm-1": 637, "frequencies_at_zone_boundary_cm-1": {"q = (0, 0, 3/2)": [79, 79, 132, 132, 138, 138, 139, 150, 165, 165, 176, 177, 177, 198, 201, 216, 216, 246, 246, 269, 276, 276, 293, 327, 327, 330, 336, 336, 417, 417, 425, 427, 433, 433, 436, 443, 443, 486, 493, 496, 496, 536, 573, 573, 582, 582, 621, 631], "q = (1/2, 0, 1/2)": [90, 96, 101, 103, 133, 147, 159, 165, 166, 167, 174, 177, 185, 197, 221, 238, 239, 250, 255, 259, 268, 271, 275, 278, 315, 315, 334, 351, 404, 410, 411, 428, 441, 443, 458, 460, 468, 487, 488, 511, 518, 541, 572, 575, 579, 588, 618, 625], "q = (0, 1/2, 1)": [101, 110, 117, 127, 137, 147, 152, 158, 162, 175, 177, 179, 206, 209, 217, 224, 227, 242, 251, 252, 270, 280, 284, 288, 299, 300, 335, 394, 402, 415, 416, 427, 438, 440, 458, 459, 491, 495, 504, 514, 524, 534, 554, 578, 594, 596, 596, 609]}, "dispersion_cm-1": {"(ζ, 0, 0)": {"ζ = 0": [0, 0, 0, 104, 113, 120, 137, 150, 151, 160, 160, 175, 176, 184, 195, 196, 209, 255, 259, 266, 281, 281, 283, 318, 345, 352, 352, 358, 398, 421, 425, 425, 428, 430, 430, 433, 451, 461, 461, 483, 518, 547, 553, 560, 605, 605, 605, 630], "ζ = 3/4*": [77, 102, 118, 120, 140, 146, 147, 152, 155, 158, 181, 182, 189, 190, 205, 220, 228, 234, 251, 260, 275, 282, 287, 308, 324, 325, 336, 354, 408, 417, 420, 425, 426, 437, 449, 452, 461, 476, 499, 506, 510, 543, 555, 574, 588, 598, 609, 626], "ζ = 3/2": [101, 110, 117, 127, 137, 147, 152, 158, 162, 175, 177, 179, 206, 209, 217, 224, 227, 242, 251, 252, 270, 280, 284, 288, 299, 300, 335, 394, 402, 415, 416, 427, 438, 440, 458, 459, 491, 495, 504, 514, 524, 534, 554, 578, 594, 596, 596, 609]}, "(ζ, ζ, 0)": {"ζ = 0": [0, 0, 0, 104, 113, 120, 137, 150, 151, 160, 160, 175, 176, 184, 195, 196, 209, 255, 259, 266, 281, 281, 283, 318, 345, 352, 352, 358, 398, 421, 425, 425, 428, 430, 430, 433, 451, 461, 461, 483, 518, 547, 553, 560, 605, 605, 605, 630], "ζ = 1/3*": [93, 116, 121, 126, 134, 141, 149, 158, 167, 177, 184, 189, 193, 195, 204, 228, 240, 254, 262, 264, 266, 273, 274, 288, 288, 318, 321, 375, 402, 411, 422, 425, 444, 448, 462, 463, 464, 490, 506, 514, 515, 554, 561, 574, 582, 594, 609, 612], "ζ = 1/2": [101, 110, 117, 127, 137, 147, 152, 158, 162, 175, 177, 179, 206, 209, 217, 224, 227, 242, 251, 252, 270, 280, 284, 288, 299, 300, 335, 394, 402, 415, 416, 427, 438, 440, 458, 459, 491, 495, 504, 514, 524, 534, 554, 578, 594, 596, 596, 609]}, "(0, 0, ζ)": {"ζ = 0": [0, 0, 0, 104, 104, 117, 137, 150, 150, 160, 160, 175, 175, 185, 195, 195, 209, 255, 255, 266, 281, 281, 318, 318, 345, 352, 352, 354, 364, 421, 425, 425, 428, 430, 430, 433, 433, 461, 461, 483, 518, 540, 560, 560, 605, 605, 605, 637], "ζ = 3/4*": [59, 59, 110, 111, 111, 136, 138, 153, 153, 157, 157, 181, 181, 192, 198, 198, 205, 253, 253, 266, 280, 280, 322, 322, 327, 344, 344, 344, 386, 421, 421, 426, 429, 429, 429, 441, 441, 477, 477, 485, 510, 538, 562, 562, 599, 599, 612, 635], "ζ = 3/2": [79, 79, 132, 132, 138, 138, 139, 150, 165, 165, 176, 177, 177, 198, 201, 216, 216, 246, 246, 269, 276, 276, 293, 327, 327, 330, 336, 336, 417, 417, 425, 427, 433, 433, 436, 443, 443, 486, 493, 496, 496, 536, 573, 573, 582, 582, 621, 631]}}, "density_of_states": {"bin_width_cm-1": 40, "percent_of_modes": [0, 1, 6, 10, 11, 7, 10, 7, 5, 1, 11, 8, 7, 4, 7, 5]}, "mean_frequency_cm-1": 332, "mean_frequency_by_element_cm-1": {"Ca": 238, "Sn": 181, "Ge": 168, "N": 457}, "debye_temperature_of_the_mean_frequency_K": 637, "widest_gap_cm-1": 0, "zero_point_energy_meV_per_atom": 61.8, "vibrational_free_energy_meV_per_atom": {"50 K": 62, "100 K": 60, "200 K": 52, "298 K": 36, "600 K": -52, "1000 K": -223}, "vibrational_entropy_J_per_K_mol_atoms": {"50 K": 0.8, "100 K": 4.2, "200 K": 12.4, "298 K": 19.5, "600 K": 34.8, "1000 K": 47.1}, "isochoric_heat_capacity_J_per_K_mol_atoms": {"50 K": 2.4, "100 K": 7.9, "200 K": 15.8, "298 K": 19.8, "600 K": 23.4, "1000 K": 24.4}, "isochoric_specific_heat_at_298_K_J_per_g_K": 0.451, "mean_on_site_force_constant_N_per_m": {"Ca": 147, "Sn": 279, "Ge": 160, "N": 182}, "rms_displacement_along_one_axis_at_298_K_Å": {"Ca": 0.07, "Sn": 0.057, "Ge": 0.079, "N": 0.07}, "rms_displacement_along_one_axis_at_0_K_Å": {"Ca": 0.044, "Sn": 0.03, "Ge": 0.041, "N": 0.054}, "rms_displacement_by_axis_at_298_K_Å": {"Ca": {"c": 0.073, "perpendicular to c": 0.068}, "Sn": {"c": 0.058, "perpendicular to c": 0.056}, "Ge": {"c": 0.079, "perpendicular to c": 0.079}, "N": {"c": 0.069, "perpendicular to c": 0.07}}}, "ground_state": {"method": "r²SCAN", "program": "dft", "energy_above_hull_meV_per_atom": 102, "magnetic_order": "none"}, "notes_on_the_results": {"notes": ["The zone's boundary is listed only where a wave doubles the cell. The softest mode there has 59% of its kinetic energy on Sn and 36% on Ge, and moves the atoms mostly perpendicular to c. Ge moves furthest.", "The spectrum has no gap wider than 6 cm⁻¹."]}, "run_times": {"this_property": ["r²SCAN single point (16 atoms, 128 k-points): 17 s on 4 vCPUs (Intel Xeon).", "r²SCAN single point, 54 runs: from 9 s (16 atoms, 128 k-points) to 50 s (32 atoms, 64 k-points) on 16 vCPUs, summing to 26 min.", "r²SCAN DFPT permittivity and Born charges with their ground state (16 atoms, 4×4×4 k-mesh, further k-points of its own for the field's response): 45 s on 16 vCPUs (Intel Xeon).", "phonopy, phonon spectrum and thermal properties from given force constants (16 atoms): 5 s on 4 vCPUs (AMD EPYC).", "phonopy, phonon density of states from given force constants (16 atoms): 4 s on 4 vCPUs (AMD EPYC).", "phonopy, phonon dispersion from given force constants (16 atoms): 2 s on 4 vCPUs (AMD EPYC).", "Together these used 7.1 vCPU-hours."]}}